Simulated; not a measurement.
{"property": "core-level binding energies and their shifts (XPS)", "surface": "bare Ru(0001)", "species": "AlH3(NMe3) (trihydrido(trimethylamine)aluminium), adsorbed whole. Its Al is bonded to 3 Ru of the surface; 3 of its H are each bonded to 1 Ru of the surface.", "structure_from": "r²SCAN+rVV10 in our DFT code relaxed it, after a search with a learned potential. It's the lowest structure found in which the adsorbate stays whole, and its reactions, which may lead lower, weren't searched for. In that functional it lies at -4.70 eV from the clean slab and the free adsorbate.", "series": ["Core levels after adsorption of compounds of Al on bare Ru(0001), changing the ligands", "Core levels after adsorption of AlH3(NMe3) on the close-packed faces of bare metals, changing the metal", "Core levels after adsorption of AlH3(NMe3) on the metals, nitrides and oxides that meet in selective deposition, changing the surface", "Core levels after adsorption of AlH3(NMe3) on Ru(0001), changing how the surface is ended"], "slab": "The slab was cut from the bulk crystal, with 4 atomic layers. The lowest 2 are held at the bulk's places. Here its cell has 64 Ru, Al, 12 H, 3 C and N in all, on 1.01 nm², which makes 0.99 of the added species per nm².", "definition": "A binding energy is the energy that takes one electron out of that atom's core shell, with the other electrons relaxed and the nuclei held, as in the main line of an X-ray photoelectron spectrum (XPS). It counts from the Fermi level. For a shift from a gas, the clean face's work function is added. A shift is this line less the other, so that a positive one is a higher binding energy. Its initial-state part is the change in the depth of the shell's Kohn–Sham level without a hole, and its final-state part is the rest, which is negative where the hole is better screened. Satellites, multiplets and vibrations are left out.", "method": "Plane-wave PAW DFT in VASP 6.6.1, in r²SCAN, RPBE and PBEsol, all on that one structure, with a cutoff of 450 eV, real-space projectors, Gaussian smearing of 0.15 eV, a shifted 3×3 mesh, and the Coulomb kernel cut off across the vacuum. The PAW files are Ru, Al_GW, H, C and N_GW. Each energy is the difference of two self-consistent total energies, with and without the hole (ΔSCF). The hole is spherical and has no spin, and the rest of the core is frozen. The runs have no spin. The electron goes to the Fermi level. Our own classical correction, for a charge and its mirror image with the calculated dipole, takes out the repulsion of the hole's periodic images. Charges are Bader's, from critic2, and count the hole's own. They're only a rough guide to a shift, since a hole makes its atom's basin swell, and the border between two atoms of one element moves easily. So a species' gain of Bader electrons overstates what the hole draws from the slab, most of all where its atom is bonded to the surface. A bond here is a distance within about 0.4 Å of the sum of two covalent radii. For H that is 0.3 Å, but one of the species' that bridges to the surface stays bonded until it's about a fifth further off than in the free molecule.", "scale": "The calculation gives only differences, so each functional is made to match one measured line of each element, which no shift depends on: Al 2p3/2 at 72.7 eV from the Fermi level in aluminium (as given by Preobrajenski et al., 2021); N 1s at 405.52 eV in NH3 gas (as given by Jana and Herbert, 2023); C 1s at 290.84 eV in CH4 gas (as given by Wang and Chong, 2025); Ru 3d5/2 at 280 eV from the Fermi level in ruthenium (as given by the X-Ray Data Booklet).", "known_errors": "Our lab check was on faces of metals, clean and with atoms or small molecules. r²SCAN missed 19 measured shifts of the substrate's own top atoms by 0.07 eV on average, or 20% of their mean size (RPBE by 0.06 eV and PBEsol by 0.06 eV), and by 0.1 at most, and had the right sign in 15 of the 15 of 0.2 eV or more. It missed 34 binding energies by 0.20 eV on average, or 0.05% (RPBE by 0.26 eV and PBEsol by 0.27 eV), and by 0.7 at most. In a change of those from one species or surface to another it missed by 0.29 eV, or 23% of the changes' mean size. That met our own marks. It had no case like this one, with such a species on this sort of substrate, so these values' errors may be larger. The scale of Al is set in a metallic crystal, and carries over to other materials less well. On such scales r²SCAN's binding energies of gases were off from measurements by -0.1 to +0.1 eV for Sn, -1.2 to -0.3 eV for Ti, -1.1 to -0.3 eV for Cr, +0.3 to +0.4 eV for Fe and +0.2 to +0.9 eV for Co (at most 0.3%), and no other element was tested. A distance between such a line and another element's has that error too, and shifts between like compounds should be surer. On the molecules by which we chose the PAW files, r²SCAN's shifts differed on average from those of all-electron PySCF, whose whole core relaxes, by 0.15 eV for Al (6%; 6 molecules; 0.09 eV in the final-state part alone), 0.04 eV for N (1%; 8 molecules; 0.02 eV in the final-state part alone), 0.05 eV for C (1%; 10 molecules; 0.03 eV in the final-state part alone) and 0.34 eV for Ru (5%; 3 molecules; 0.07 eV in the final-state part alone). In tests on Al, Cu or Ru, a line moved by 0.02 eV on average and 0.07 at most with the holes twice as far apart, at the same coverage (6 holes, in PBEsol); by 0.01 eV on average and 0.02 at most with a finer k-mesh (6 holes, in PBEsol); by 0.04 eV on average and 0.14 at most with a cutoff of 600 eV and exact projectors (6 holes, in r²SCAN). At the top of a tall species the holes' distance moved one by 0.11 eV. No thicker slab of a metal was tested. No shift of a surface species from a free molecule was checked against measurements, and such a one also has the error of the face's vacuum level. The lines are for this coverage, and include the field of the species in the other cells. In three PBEsol tests outside metals, a quarter of the coverage moved a line by 0.14 to 0.37 eV, or 14 to 27% of the species' change to the vacuum level. A line also depends on its structure: bonds 0.02 Å shorter moved one molecule's Hf 4f by 0.22 eV.", "substrate": {"about": "Its own lines are of a hole in a supercell of 96 atoms of the bulk crystal, at the slab's calculated lattice. The scales' crystals have lattices of their own, so even a pure metal's line can differ a little from the one that sets its scale.", "binding_energy_eV": {"Ru 3d5/2": {"r²SCAN": 279.99, "RPBE": 280.0, "PBEsol": 279.99}}, "clean_face's_work_function_eV": {"r²SCAN": 5.05, "RPBE": 4.87, "PBEsol": 5.17}, "work_function_with_the_species_in_r²SCAN_eV": 2.66}, "lines": [{"line": "Al 2p3/2", "atom": "Al1", "which_is": "Al in AlH3(NMe3), bonded to 3 H and N, and to 3 Ru of the surface", "atoms_like_it_with_itself": 1, "bond_lengths_ang": {"H": [1.86, 1.86, 1.86], "N": [1.98], "surface Ru": [2.42, 2.42, 2.42]}, "height_over_the_clean_face's_outermost_heavy_atom_ang": 1.8, "binding_energy_eV": {"r²SCAN": 73.25, "RPBE": 73.28, "PBEsol": 73.17}, "shifts": [{"from": "free AlH3(NMe3)'s Al bonded to 3 H and N", "eV": {"r²SCAN": -0.18, "RPBE": -0.3, "PBEsol": -0.08}, "initial-state_part_in_r²SCAN_eV": 2.8, "final-state_part_in_r²SCAN_eV": -2.98}], "in_r²SCAN": {"bader_charge_without_and_with_the_hole_e": [2.17, 1.44], "species'_gain_of_bader_electrons_with_the_hole": 1.33, "correction_for_the_hole's_images_already_included_eV": -0.01}}, {"line": "N 1s", "atom": "N2", "which_is": "N in AlH3(NMe3), bonded to 3 C and Al", "atoms_like_it_with_itself": 1, "bond_lengths_ang": {"C": [1.48, 1.48, 1.48], "Al": [1.98]}, "height_over_the_clean_face's_outermost_heavy_atom_ang": 3.8, "doubt": "With a hole in every cell the work function is under 2 eV, so the species probably draws too many electrons. In one such test, putting the holes twice as far apart cut those by 30%, and the line by 0.11 eV.", "binding_energy_eV": {"r²SCAN": 402.22, "RPBE": 402.22, "PBEsol": 402.22}, "shifts": [{"from": "free AlH3(NMe3)'s N bonded to 3 C and Al", "eV": {"r²SCAN": 0.7, "RPBE": 0.57, "PBEsol": 0.69}, "initial-state_part_in_r²SCAN_eV": 2.32, "final-state_part_in_r²SCAN_eV": -1.62}], "in_r²SCAN": {"bader_charge_without_and_with_the_hole_e": [-1.3, -1.21], "species'_gain_of_bader_electrons_with_the_hole": 0.67, "correction_for_the_hole's_images_already_included_eV": -0.13}}, {"line": "C 1s", "atom": "C3", "which_is": "C in AlH3(NMe3), bonded to 3 H and N", "atoms_like_it_with_itself": 3, "bond_lengths_ang": {"H": [1.09, 1.09, 1.09], "N": [1.48]}, "height_over_the_clean_face's_outermost_heavy_atom_ang": 4.3, "doubt": "With a hole in every cell the work function is under 2 eV, so the species probably draws too many electrons. In one such test, putting the holes twice as far apart cut those by 30%, and the line by 0.11 eV. The hole draws much of an electron from the slab, although it lies over 4 Å above the surface. That state may be weak in a spectrum, whose main line would then lie higher.", "binding_energy_eV": {"r²SCAN": 287.59, "RPBE": 287.46, "PBEsol": 287.39}, "shifts": [{"from": "free AlH3(NMe3)'s C bonded to 3 H and N", "eV": {"r²SCAN": 0.5, "RPBE": 0.27, "PBEsol": 0.46}, "initial-state_part_in_r²SCAN_eV": 2.03, "final-state_part_in_r²SCAN_eV": -1.53}], "in_r²SCAN": {"bader_charge_without_and_with_the_hole_e": [0.24, -0.83], "species'_gain_of_bader_electrons_with_the_hole": 0.72, "correction_for_the_hole's_images_already_included_eV": -0.03}}, {"line": "Ru 3d5/2", "atom": "Ru4", "which_is": "surface Ru bonded to H and 9 Ru, and to Al of the species", "atoms_like_it_with_itself": 3, "bond_lengths_ang": {"H": [1.69], "Ru": "2.61 to 2.87", "species Al": [2.42]}, "height_over_the_clean_face's_outermost_heavy_atom_ang": 0.0, "binding_energy_eV": {"r²SCAN": 279.75, "RPBE": 279.75, "PBEsol": 279.73}, "shifts": [{"from": "the substrate's own line", "eV": {"r²SCAN": -0.24, "RPBE": -0.24, "PBEsol": -0.26}, "initial-state_part_in_r²SCAN_eV": -0.32, "final-state_part_in_r²SCAN_eV": 0.08}], "in_r²SCAN": {"bader_charge_without_and_with_the_hole_e": [-0.24, -0.5], "correction_for_the_hole's_images_already_included_eV": 0.0}}], "agreement_of_the_functionals": {"shifts_whose_sign_they_agree_on": 3, "shifts_whose_sign_they_disagree_on": 0, "other_shifts_within_0.1_eV_of_zero_in_one_or_more": 1, "their_mean_span": "0.15 eV, or 37% of the shifts' mean size"}, "clean_face's_top_atoms'_binding_energies_in_r²SCAN_eV": ["Ru bonded to 9 Ru, 0.0 Å deep: 279.65", "Ru bonded to 12 Ru, 2.0 Å deep: 280.16"], "structure": {"about": "In Å, with z along the outward normal. The atoms with lines are numbered, and the rest of the species and the slab's nearest atoms follow.", "cell_ang": [[10.788, 0.0, 0.0], [-5.394, 9.343, 0.0], [0.0, 0.0, 22.0]], "atoms": ["Al1 0.00 0.00 0.00", "N2 0.02 -0.01 1.98", "C3 1.24 0.69 2.45", "Ru4 1.43 -0.83 -1.77", "H 1.61 -0.93 -0.09", "H 0.00 1.86 -0.08", "H -1.61 -0.93 -0.08", "C -1.19 0.69 2.48", "C 0.03 -1.41 2.45", "H -1.19 1.71 2.10", "H -2.08 0.18 2.10", "H -1.19 0.69 3.57", "H 1.24 1.71 2.07", "H 1.26 0.70 3.54", "H 2.12 0.18 2.06", "H 0.03 -1.43 3.55", "H -0.86 -1.92 2.08", "H 0.91 -1.92 2.07", "Ru -1.44 -0.83 -1.76", "Ru 0.00 1.66 -1.76", "Ru 1.34 -2.34 -3.89", "Ru 2.70 0.01 -3.89", "Ru 2.70 -3.13 -1.84", "Ru 4.06 -0.77 -1.84", "Ru 0.00 0.00 -3.89", "Ru 0.00 -3.15 -1.83", "Ru 2.73 1.58 -1.83", "Ru -1.37 3.91 -1.84", "Ru 1.36 3.91 -1.83", "Ru -2.71 -3.14 -1.83", "Ru -4.07 -0.77 -1.83", "Ru -2.73 1.58 -1.83"]}, "run_times": ["the ground state of a slab in VASP, in PBEsol and then RPBE and then r²SCAN (81 atoms): 1,360 s on 16 vCPUs (AMD EPYC).", "a core hole of a slab in VASP, in PBEsol and then RPBE and then r²SCAN, 4 runs (81 atoms): 1,502 to 2,144 s each on 16 vCPUs (AMD EPYC, Intel Xeon)."]}